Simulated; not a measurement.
{"formula": "Ca2Cu3Ga6", "space_group": "P-62m", "property": "electric field gradients and quadrupole couplings", "method": {"name": "r²SCAN", "program": "dft", "known_error": "In our tests on 74 crystals, 83 quadrupole couplings of various elements lay typically 10% from the measured ones, and within 25% four times in five, though small ones can be far off."}, "notes": ["The gradients are for atoms at rest. Vzz is the tensor's principal value of largest size. A coupling is the size of eQVzz/h, for the isotope's tabulated quadrupole moment Q (Stone, IAEA, INDC(NDS)-0833, 2021). A site's number counts its element's sites in the structure's order."], "caution": "Some of these results are doubtful; see the notes after them.", "values": {"sites": {"Ca": {"Vzz_1e21_V_per_m2": null}, "Cu": {"Vzz_1e21_V_per_m2": -1.56, "asymmetry": 0.13, "Vzz_axis": "at right angles to c (towards a neighbouring Ga)", "isotope": "63Cu", "quadrupole_coupling_size_MHz": 8.3, "highest_NQR_line_MHz": 4.16}, "Ga1": {"Vzz_1e21_V_per_m2": 3.82, "asymmetry": 0.83, "isotope": "69Ga", "quadrupole_coupling_size_MHz": 15.8, "highest_NQR_line_MHz": 8.75}, "Ga2": {"Vzz_1e21_V_per_m2": 8.77, "asymmetry": 0.47, "isotope": "69Ga", "quadrupole_coupling_size_MHz": 36.3, "highest_NQR_line_MHz": 18.8}}}, "structure": {"cell": {"a": 7.509, "c": 4.074}, "sites": [["Ca", "2c", "1/3", "2/3", 0], ["Cu", "3g", 0.365, 0, 0.5], ["Ga", "3f", 0.1978, 0, 0], ["Ga", "3g", 0.6921, 0, 0.5]], "relaxed_in": "r²SCAN", "starting_structure": "a calculated one from the Alexandria database"}, "ground_state": {"method": "r²SCAN", "program": "dft", "energy_above_hull_meV_per_atom": 36, "magnetic_order": "none"}, "notes_on_the_results": {"notes": ["In 10²¹ V/m², Vzz comes out as −0.2 (asymmetry 0.00) at Ca. That isn't given as a value, since it changes much with the k-points.", "At Cu, a coarser mesh of k-points changes the gradient by 8%.", "Among the atoms of Cu, Vzz lies along 3 different directions.", "By Löwdin's projections, Cu's d orbitals hold 9.70 electrons, and dxy + dx²−y² − (dxz + dyz)/2 − dz² is +0.01, with z along the axis of Vzz. These counts move charge from anions to cations, so they compare only between sites with like neighbours, and to about 0.03 electron. A positive imbalance makes Vzz more positive, but uneven p orbitals, which aren't counted, often outweigh it.", "At Ga1 and Ga2, a coarser mesh of k-points may change the gradient by up to a quarter, or by 0.04 × 10²¹ V/m² where it is small.", "Where the asymmetry is near 1, Vzz's sign and axis say little."]}, "run_times": {"this_property": ["r²SCAN single point with electric field gradients (11 atoms, 1,296 k-points): 20 s on 16 vCPUs (AMD EPYC).", "r²SCAN single point with electric field gradients (11 atoms, 588 k-points): 35 s on 4 vCPUs (AMD EPYC).", "r²SCAN single point (11 atoms, 588 k-points): 48 s on 4 vCPUs (AMD EPYC).", "Together these used 11 vCPU-minutes."]}}